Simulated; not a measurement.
{"defect": "interstitial H", "place": "1.1 Å from the electrode's outer plane at interface 1", "stack": "amorphous Al₂O₃ between Mo(110) electrodes with 6.2 more O per nm²", "series": ["Interstitial H, in a stack of amorphous Al₂O₃ between Mo(110) electrodes with 6.2 more O per nm², by its depth", "Interstitials at interface 1, in a stack of amorphous Al₂O₃ between Mo(110) electrodes with 6.2 more O per nm², by the element", "Interstitial H at the interface, for amorphous Al₂O₃ between electrodes, by the electrode"], "model": "The clean cell has 259 atoms and an area of 112 Å², with sides of 10.3 and 10.9 Å. It repeats the electrode and the oxide with no vacuum, so it's a shorted capacitor with two interfaces, whose outer planes of metal are 19.3 Å apart. The electrode is 5 atomic planes of bcc Mo(110). It has r²SCAN's lattice. The oxide has 7 O atoms beyond its formula for each interface. So thin a glass lies partly in layers along the electrodes. The learned potential PET-MAD melted the oxide and cooled it over 19 ps to its bulk's density, with springs that kept the electrode whole and the layers from mixing. r²SCAN took one of 3 such stacks, in which less space charge was frozen than in the lowest, tried 14 local disturbances on it (none of the last round lowered it by over 0.06 eV), and relaxed its atoms and period. It is one model, and a real interface has many structures. A barrier comes from a straight line through the oxide's inner potentials, extended towards the metal, though in a glass they can bend. ", "method": "Plane-wave PAW DFT, with waves that fade out about a cutoff of 510 eV and end at 561, a shifted 2×2×1 k-mesh and 0.2 eV of Gaussian smearing, extrapolated to none. The meta-GGA r²SCAN relaxed all the atoms. The screened hybrid HSE06, the meta-GGA LAK and the GGA PBEsol are single points on its structures. Each functional's last run had a search for lower electronic states, and a free spin unless a note says otherwise. A hybrid gives the oxide the widest gap of these, and is the least suited to the metal. The learned potential PET-MAD tried it in 14 voids of this region, and relaxed 27 more starts around the best. r²SCAN relaxed 5 of the resulting forms. Before r²SCAN's lowest form was chosen, another learned potential relaxed 64 distortions of the best so far, and r²SCAN relaxed 3 of the new forms that it gave. The lattice is the clean stack's. Every formation energy includes r²SCAN's step to a 4×4×1 mesh, which is +0.02 eV. The oxide's band edges are its bulk's in the same functional, lined up by the potential at its inner atoms. A glass's lie in the tails of its bands. The cell is neutral, so any charge on the defect comes from the electrodes, whose Fermi level sets it. Every value is for this cell's 8.9 × 10¹³ defects per cm², with no correction to a lone defect. Inside the oxide that density favours smaller charges, lowers a positive defect's levels and raises a negative one's. No value has vibrations or temperature.", "known_errors": "Against 10 measured barriers for electrons, in stacks with stoichiometric interfaces, HSE06 was 1.34 eV off on average (42% of their size), mostly too low. That failed our check, as it did no better between like cases than predicting no change. Against 8 measured barriers for electrons, in stacks with oxidised interfaces, HSE06 was 0.80 eV off on average (25% of their size), mostly too low. That failed our check, as it did no better between like cases than predicting no change. A defect's shift of the barrier had the measured sign in 9 of 9 cases in HSE06, as a median over sites, though 7 of those medians were under 0.1 eV. No formation energy or size of a shift was checked. Where this model's barriers differ from a real gate's, a defect inside the oxide can take another charge there, and its energy differs by about its charge times that. In r²SCAN, doubling the cell's area (at one k-point) lowered the formation energies of charged defects inside the oxide by 0.07 to 0.21 eV in HfO₂ (four cases, averaging 3.5% of their mean size) and by 0.4 to 0.5 eV in SiO₂ (three, 23%). It moved two in amorphous Al₂O₃ by −0.1 and +0.7 eV, the second of which had rebuilt the small cell's glass, and two at an interface by up to 0.06 eV. A harder search, from other random starts, agreed within 0.02 eV in 22 of 23 sampled cases, and lowered one O vacancy in a glass by 1.4 eV (23%). Both used only PET-MAD. Further starts from another learned potential lowered 5 of 50 cases by over 0.1 eV, by a median of 0.4 eV (19%) and up to 4.8, and the method says whether this case had those. No search annealed, so a lower form can still be missed, above all in a glass.", "conventions": "A formation energy exchanges atoms with H₂ molecules. Edges and peaks count from the Fermi level, and the near atoms' places from the defect, with z rising through the oxide from interface 1 to 2. The barrier runs from the Fermi level to the oxide's conduction edge. The bands' shift fades towards a far electrode because the two are shorted. The barrier's shift follows that of the bands back to the nearer interface, and a positive one raises the electrode's effective work function. A peak is one in the density of Kohn–Sham states on the oxide's atoms near the defect, between −5 and +2.8 eV, and isn't a charge transition level. An orbital of both spins that lay wholly on those atoms would count as two states.", "formation_energy_eV": {"HSE06": -0.63, "LAK": -0.54, "r²SCAN": -0.55, "PBEsol": -0.62}, "electron_barrier_of_the_clean_interface_eV": {"HSE06": 1.79, "LAK": 1.5, "r²SCAN": 1.46, "PBEsol": 1.01}, "shift_of_that_barrier_eV": {"HSE06": 0.01, "LAK": 0.02, "r²SCAN": 0.02, "PBEsol": 0.01}, "agreement_of_the_functionals": {"formation_energy": "the same sign in all, with a spread of 0.09 eV, or 15% of its mean size", "shift_of_the_barrier": "within 0.02 eV of zero in all, with a spread of 0.01 eV"}, "relaxed_structure": {"r²SCAN": {"bonds_angstrom": {"H260": {"Mo78": 1.89, "Mo77": 1.99, "Mo67": 2.09}}, "largest_move_of_a_host_atom_angstrom": {"within 5 Å": 0.05, "beyond": 0.05}, "near_atoms_angstrom": {"H260": [0.0, 0.0, 0.0], "Mo78": [-1.0, 1.17, -1.1], "Mo77": [1.68, 0.29, -1.02], "Mo67": [-0.9, -1.46, -1.2], "Al131": [0.88, 1.85, 1.61], "O193": [-0.21, 2.64, 0.24], "O205": [-0.57, 1.09, 2.41], "O251": [-0.14, -2.72, 0.25], "O97": [-1.42, -1.18, 2.12], "O216": [2.19, 1.84, 0.28], "O248": [2.68, -0.91, 0.55], "Al142": [0.15, -0.56, 2.84], "Mo66": [1.71, -2.32, -0.93], "O144": [1.82, 0.52, 2.63], "Mo63": [0.34, -0.56, -3.28], "Al217": [-2.25, 0.41, 2.5], "Al113": [-1.63, -2.86, 1.39]}}}, "other_minima_without_the_electronic_search": {"r²SCAN": [{"eV_higher": 0.05, "bonded_to": "three Mo"}, {"eV_higher": 0.11, "bonded_to": "three Mo"}, {"eV_higher": 0.29, "bonded_to": "three Mo"}, {"eV_higher": 0.6, "bonded_to": "three Mo and one Al"}]}, "electrons": {"HSE06": {"oxide_edges_nearest_the_defect_in_the_clean_stack_eV": {"valence": -3.65, "conduction": 1.79}, "those_edges_as_the_layer_of_defects_shifts_them_eV": {"valence": -3.64, "conduction": 1.79}, "peaks_that_it_adds_in_that_gap": "none found", "bader_electrons_gained_by_the_electrode": -0.43, "bader_charges": {"H260": -0.48, "Mo78": 0.38, "Mo77": 0.64, "Mo67": 0.28}, "their_changes_from_the_clean_stack": {"Mo78": 0.15, "Mo77": 0.14, "Mo67": 0.09}, "spin_on_the_near_atoms_muB": 0.0, "shift_of_the_oxide's_bands_eV_by_distance_from_that_interface": {"4 Å": 0.01, "7 Å": 0.01, "10 Å": 0.0, "13 Å": 0.0, "16 Å": 0.0}}, "LAK": {"oxide_edges_nearest_the_defect_in_the_clean_stack_eV": {"valence": -2.98, "conduction": 1.5}, "those_edges_as_the_layer_of_defects_shifts_them_eV": {"valence": -2.96, "conduction": 1.52}, "peaks_that_it_adds_in_that_gap": "none found", "bader_electrons_gained_by_the_electrode": -0.5, "bader_charges": {"H260": -0.55, "Mo78": 0.4, "Mo77": 0.66, "Mo67": 0.28}, "their_changes_from_the_clean_stack": {"Mo78": 0.18, "Mo77": 0.17, "Mo67": 0.1}, "spin_on_the_near_atoms_muB": 0.0, "shift_of_the_oxide's_bands_eV_by_distance_from_that_interface": {"4 Å": 0.02, "7 Å": 0.02, "10 Å": 0.01, "13 Å": 0.01, "16 Å": 0.0}}, "r²SCAN": {"oxide_edges_nearest_the_defect_in_the_clean_stack_eV": {"valence": -2.92, "conduction": 1.46}, "those_edges_as_the_layer_of_defects_shifts_them_eV": {"valence": -2.91, "conduction": 1.47}, "peaks_that_it_adds_in_that_gap": "none found", "bader_electrons_gained_by_the_electrode": -0.45, "bader_charges": {"H260": -0.5, "Mo78": 0.39, "Mo77": 0.64, "Mo67": 0.28}, "their_changes_from_the_clean_stack": {"Mo78": 0.16, "Mo77": 0.15, "Mo67": 0.09}, "spin_on_the_near_atoms_muB": 0.0, "shift_of_the_oxide's_bands_eV_by_distance_from_that_interface": {"4 Å": 0.01, "7 Å": 0.01, "10 Å": 0.01, "13 Å": 0.01, "16 Å": 0.0}}, "PBEsol": {"oxide_edges_nearest_the_defect_in_the_clean_stack_eV": {"valence": -2.6, "conduction": 1.01}, "those_edges_as_the_layer_of_defects_shifts_them_eV": {"valence": -2.6, "conduction": 1.02}, "peaks_that_it_adds_in_that_gap": "none found", "bader_electrons_gained_by_the_electrode": -0.38, "bader_charges": {"H260": -0.43, "Mo78": 0.36, "Mo77": 0.6, "Mo67": 0.27}, "their_changes_from_the_clean_stack": {"Mo78": 0.14, "Mo77": 0.13, "Mo67": 0.09}, "spin_on_the_near_atoms_muB": 0.0, "shift_of_the_oxide's_bands_eV_by_distance_from_that_interface": {"4 Å": 0.0, "7 Å": 0.01, "10 Å": 0.0, "13 Å": 0.0, "16 Å": 0.0}}}, "run_times": ["survey of an interstitial's places with the learned potential PET-MAD (260 atoms): 122 s on 16 vCPUs (AMD EPYC).", "search of the defect's forms with the learned potential PET-MAD (260 atoms): 239 s on 16 vCPUs (Intel Xeon).", "relaxation with r²SCAN, 9 runs (259 to 260 atoms): 69 to 373 s each on 16 vCPUs (AMD EPYC, Intel Xeon).", "single point with r²SCAN, 4 runs (259 to 260 atoms): 315 to 1,168 s each on 16 vCPUs (AMD EPYC).", "relaxations with a learned potential, and not DFT (260 atoms): 11 s on one shared H100.", "single point with HSE06, 2 runs (259 to 260 atoms): 155 to 185 s each on one H200.", "single point with LAK, 2 runs (259 to 260 atoms): 894 to 1,917 s each on 16 vCPUs (AMD EPYC).", "single point with PBEsol, 2 runs (259 to 260 atoms): 379 to 915 s each on 16 vCPUs (AMD EPYC)."]}